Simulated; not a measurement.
{"formula": "Ta3W", "space_group": "Immm", "property": "optical response and colour of a metal", "method": {"name": "r²SCAN", "program": "dft", "known_error": "In our tests on 21 metals, its reflectance near 633 nm missed the measured one by 4 percentage points in the median, but by 19 to 28 in copper, TiN and AuAl₂, and in an earlier test by 38 in VN."}, "notes": ["The spectrum is that of independent particles, without local fields or spin–orbit coupling. The free electrons' damping isn't calculated, but taken as 0.1 eV. The transitions between bands are smeared by 0.1 eV, and their lifetimes, which would smooth peaks and dips, are left out.", "A reflectance is a flat surface's at normal incidence, and the colour is that of its mirror reflection in daylight. They and ε are means over polarisations. The film is free-standing and has that mean ε, and the sunlight is AM1.5G. The sphere is far smaller than the wavelength, and a value for a range is a mean over photon energy.", "The lowest plasmon is taken as the first energy at which ε₁ rises through zero with an ε₂ under 2, or under 5 if that zero is sharp. The strongest peak of energy loss can lie far higher. Over 8 eV ε₁ often grazes zero, so the plasmon can be many eV wide, and another zero could have counted. Its energy hasn't been tested against measurement."], "structure": {"cell": {"a": 3.258, "b": 4.622, "c": 9.263}, "sites": [["Ta", "2a", 0, 0, 0], ["Ta", "4j", 0.5, 0, 0.2593], ["W", "2c", 0.5, 0.5, 0]], "relaxed_in": "r²SCAN", "starting_structure": "a calculated one from the Alexandria database"}, "values": {"unscreened_plasma_energy_of_free_electrons_eV": 6.84, "least_unscreened_plasma_energy_over_polarisations_eV": 5.7, "polarisation_of_plasmon_and_onset": "along a", "lowest_plasmon_eV": 23.28, "interband_onset_eV": null, "reflectance_percent": {"450 nm": 49, "550 nm": 48, "633 nm": 49, "650 nm": 50}, "permittivity_at_633_nm": {"ε1": -0.21, "ε2": 15}, "interband_ε2": {"0.5 eV": 47, "0.75 eV": 47, "1 eV": 43, "1.25 eV": 23, "1.5 eV": 14, "2 eV": 15, "3 eV": 17, "5 eV": 16}, "plasmonic_quality_−ε1/ε2_at_633_nm": 0.01, "colour_CIELAB": {"L*": 75, "a*": 1, "b*": 0, "C*": 1}, "sunlight_absorbed_by_an_opaque_piece_percent": 36, "daylight_through_a_10_nm_film_percent": 27, "width_of_hyperbolic_range_eV": 0.0, "absorption_of_a_small_sphere_in_water_um2_per_um3": {"400 to 700 nm": 14, "700 to 1350 nm": 5.2}, "mean_interband_ε2_from_800_to_2500_nm": 34}, "ground_state": {"method": "r²SCAN", "program": "dft", "energy_above_hull_meV_per_atom": 0, "magnetic_order": "none"}, "notes_on_the_results": {"notes": ["The free electrons' plasma energy is 6.84 eV (7.8 along a, 6.8 along b and 5.7 along c). The plasmon is given for light polarised along a, where the crystal conducts best. That polarisation's ε₁ first rises through zero at 1.91 eV, but with an ε₂ of 15 that is too damped to count as a plasmon. The lowest zero that is sharp, or has little loss, is the plasmon at 23.28 eV.", "Up to 8 eV, the mean ε₂ of the transitions between bands has local peaks of 17 at 2.6 eV and 19 at 5.6 eV. For light polarised along a, the ε₂ of the transitions between bands is already over 1 at 0.3 eV, the lowest energy that is looked at, so no onset is given. A clear window, in which it stays under 1 just above the plasmon, is looked for only where the plasmon lies under 5 eV.", "At 633 nm, by axis, ε is 0.74 + 15i along a, −0.39 + 13i along b and −0.97 + 16i along c. Depending on the polarisation, it reflects 48% along a, 48% along b and 51% along c, a contrast of 4 points by the unrounded values.", "The absorption of a small sphere of it in water has no strong, clear peak between 0.5 and 5 eV. The sphere's plasmon needs ε₁ near −3.5 and a small ε₂.", "From 5.19 eV to 5.50 eV, ε₁ is negative for one polarisation and positive for another, and that is the widest of several such stretches. But to count as hyperbolic it has to be larger in size than ε₂ in both, and no such range is 0.05 eV wide. Within that stretch it comes nearest at 5.43 eV, where ε is −0.83 + 16i along a, −1.3 + 19i along b and 1.2 + 20i along c."]}, "run_times": {"this_property": ["r²SCAN single point with independent-particle optics (4 atoms, 960 k-points, 42 empty bands): 8.2 min on 4 vCPUs (AMD EPYC)."]}}